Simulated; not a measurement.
{"formula": "Zr3Co4Ga2", "space_group": "C2/m", "property": "relaxed structure and formation energy", "method": {"name": "r²SCAN", "program": "dft", "known_error": "On magnetic metals in our tests, it missed measured formation enthalpies by 0.08 eV per atom and volumes by 2% on average. Its competing phases and elements may have used any of our builds. Put on one zero, their energies agreed within 0.13 meV per atom in nine of ten, but about one magnetic run in fifty ended in another state."}, "notes": ["A learned potential took the relaxation's first steps, and DFT finished it. No distortion of lower symmetry was looked for, except any that an order of spins or orbitals brings, so the crystal may be unstable against one.", "The hull is built from a list of measured and predicted phases of these elements, in the same method. Most of those were relaxed by a learned potential and then loosely by DFT, which in a few left the potential's cell as it was.", "In our tests the cohesive energies of 22 transition metals missed by 0.4 eV per atom on average, and a compound carries its elements' errors in proportion.", "The states at the Fermi level are averaged over about 0.1 eV.", "A label such as Zr1 counts that element's sites, in the structure's order.", "The formation energy is relative to ω-Zr (lower in r²SCAN than its usual form), ferromagnetic fcc Co (lower in r²SCAN than its usual form) and α-Ga.", "Our list of phases has no other structure of this formula, so none was compared.", "r²SCAN puts the magnetic metals Cr, Fe and Co too low in energy beside many of their compounds, so one that has been made can seem unstable, most of all where that element is among its competing phases. In our tests, the formation energies of CoSb, Co₂P, Zr₂Co, HfCo₂, FeGe, FeSi and Cr₃Si lay about 0.1 to 0.2 eV per atom above measured ones, but those of Pt's alloys with Cr or Fe (CrPt₃, FePt, FePt₃ and Fe₃Pt) lay about as far below.", "r²SCAN can give a metal moments that are too large, or that the real one lacks, and can choose the wrong order."], "values": {"formation_energy_eV_per_atom": -0.293, "energy_above_hull_meV_per_atom": 147, "cohesive_energy_eV_per_atom": 4.92, "band_gap_eV": 0.0, "states_at_fermi_level_per_eV_per_atom": 0.67, "unenhanced_sommerfeld_coefficient_mJ_per_K2_per_mol_of_atoms": 1.58, "density_g_per_cm3": 7.69, "volume_Å3_per_atom": 15.57, "magnetic_order": "antiferromagnetic", "kind_of_order_is_decided_in_this_method": true, "net_moment_μB_per_formula_unit": 0.0, "dimensions_of_bonding": 3, "is_polar": false, "nearest_neighbours_Å": {"Co–Co": 2.24, "Co–Ga": 2.4, "Zr–Co": 2.51}, "neighbours": {"Zr1": "8 Co (2 at 2.59, 4 at 2.93 and 2 at 3.04 Å, the nearest two 180° apart), 6 Ga (4 at 3.20 and 2 at 3.24 Å) and 4 Zr at 3.64 Å", "Zr2": "6 Co at 2.51 to 2.86 Å, 4 Ga (1 at 2.90, 2 at 2.98 and 1 at 3.05 Å) and 5 Zr (1 at 3.16, 2 at 3.40 and 2 at 3.64 Å)", "Co1": "2 Co at 2.24 and 2.71 Å, 2 Ga at 2.46 Å and 6 Zr at 2.67 to 3.04 Å", "Co2": "3 Ga (1 at 2.40 and 2 at 2.41 Å), 3 Co (2 at 2.46 and 1 at 2.71 Å) and 4 Zr (1 at 2.51, 1 at 2.59 and 2 at 2.93 Å)", "Ga": "5 Co (1 at 2.40, 2 at 2.41 and 2 at 2.46 Å) and 7 Zr at 2.90 to 3.24 Å [distorted icosahedron]"}, "lowest_mixture_of_other_formulas": [{"formula": "Co2ZrGa", "space_group": "Fm-3m", "share_of_atoms": 0.667, "formation_energy_eV_per_atom": -0.434, "structure_is_from": "the Materials Project"}, {"formula": "ZrCo", "space_group": "Pm-3m", "share_of_atoms": 0.222, "formation_energy_eV_per_atom": -0.318, "structure_is_from": "the Materials Project"}, {"formula": "ZrGa", "space_group": "I4_1/amd", "share_of_atoms": 0.111, "formation_energy_eV_per_atom": -0.724, "structure_is_from": "the Materials Project"}], "energy_above_that_mixture_meV_per_atom": 147}, "structure": {"cell": {"a": 9.029, "b": 4.045, "c": 7.711, "beta": 95.74}, "sites": [["Zr", "2a", 0, 0, 0], ["Zr", "4i", 0.3702, 0, 0.6227], ["Co", "4i", 0.075, 0, 0.6244], ["Co", "4i", 0.27, 0, 0.9146], ["Ga", "4i", 0.3228, 0, 0.2261]], "relaxed_in": "r²SCAN", "before_relaxation": {"source": "a calculated one from the Alexandria database", "space_group": "C2/m", "cell": {"a": 8.907, "b": 4.036, "c": 7.841, "beta": 95.95}, "sites": [["Zr", "2a", 0, 0, 0], ["Zr", "4i", 0.3717, 0, 0.6182], ["Co", "4i", 0.0778, 0, 0.6318], ["Co", "4i", 0.2812, 0, 0.9142], ["Ga", "4i", 0.3209, 0, 0.2236]]}}, "run_times": {"relaxation_and_ground_state": ["The learned potential PET-OMat, first guess at the structure, which DFT may not use (9 atoms): 11 s on 4 vCPUs (AMD EPYC).", "r²SCAN single point (9 atoms, 72 k-points, spin-polarised): 4.4 min on 4 vCPUs (Intel Xeon).", "r²SCAN single point, 10 runs (spin-polarised, light settings): from 45 s (18 atoms, 192 k-points) to 3.1 min (9 atoms, 300 k-points) on 16 vCPUs, summing to 18 min.", "r²SCAN relaxation, 6 runs: from 33 s (9 atoms, 300 k-points, spin-polarised, 9 steps) to 2.6 min (18 atoms, 160 k-points, spin-polarised, 8 steps) on 16 vCPUs, summing to 7.7 min.", "r²SCAN single point (9 atoms, 300 k-points, light settings): 12 s on 4 vCPUs (AMD EPYC).", "r²SCAN single point, 19 runs (spin-polarised): from 7 s (9 atoms, 300 k-points, light settings) to 5.0 min (18 atoms, 192 k-points, light settings) on 16 vCPUs, summing to 14 min.", "r²SCAN single point with band energies (18 atoms, 384 k-points, bands at 239 k-points, spin-polarised): 2.1 min on 16 vCPUs (AMD EPYC).", "Together these used 11 vCPU-hours."]}}